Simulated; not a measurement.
{"material": "amorphous SiO₂/largely crystalline HfO₂ with an oxide layer of 50% Ce and 50% Ga", "family": "dipole layers between amorphous silica and largely crystalline hafnia", "design": {"dopant": "Ce", "codopant": "Ga", "share": 50}, "added_cations_1e14_per_cm2": {"Ce": 3.63, "Ga": 3.63}, "method": "Learned potentials made this structure. NEP89 quenched the two films, and PET-MAD relaxed them, and then, with every mass set to 25 u, melted the middle of the stack at 5000 K, held it at 3200 K for 4.5 ps, cooled it to 1400 K in 9 ps and then to 100 K, and relaxed it. r²SCAN at 500 eV (PAW, Γ point, dipole correction) then relaxed it for up to 12 steps, towards 0.12 eV/Å. Atoms tagged 0 stayed where the potentials put them, and those tagged 2 moved as one body. The undoped stacks' and crystalline oxides' values were calculated beforehand in the DFT code, with the same PAW files. A threshold shift is the vacuum step of a blank, which is the same stack with a layer of HfO₂, less this stack's.", "check_against_measurements": "This method missed its check: for six elements, differences between mean shifts were 0.32 V off, where 0.25 was allowed and predicting no change gives 0.44. That supports a large change's direction, and not its size. The other quantities are unchecked. No measured shift was compared for Ce. No measured shift was compared for Ga.", "limits": "There is no silicon channel, gate metal or fixed charge, and the layer was put at the interface by hand. The potentials have no explicit long-range electrostatics. PET-MAD's energies favour large dipoles more than r²SCAN's do, so it probably exaggerates differences between layers. The slab's free faces can set its gap. The melt's height is fixed by an assumed volume for each oxide, which the added thickness mostly repeats.", "note": "This is one small glass. Its step scatters from glass to glass by 0.6 to 1.2 V, depending on the layer, so only the mean of many is a prediction. A state's shares are as the DFT code divides it among the atoms, and another division would give other shares.", "zero_of_the_shifts": "The blank only adds HfO₂ to HfO₂, which should shift nothing, yet its vacuum step lies 0.26 ± 0.05 V from that of the stack with no layer, for an unknown cause. So the zero of these shifts is unsure by about that much, and those from the blank were mostly more negative than the measured ones. This layer's mean shift is negative from the blank and positive from the stack with no layer, so the calculation doesn't show which way it moves a threshold.", "threshold_shift_of_all_cells_V": {"mean": -0.253, "standard_error": 0.059, "cells": 126, "mean_from_the_stack_with_no_layer": 0.024}, "r2SCAN": {"vacuum_step_hafnia_less_silica_eV": -1.654, "slab_gap_eV": 1.486, "highest_filled_state_shares": {"O": 0.94, "Si": 0.0, "Hf": 0.03, "Ce": 0.02, "Ga": 0.01}, "lowest_empty_state_shares": {"O": 0.03, "Si": 0.0, "Hf": 0.0, "Ce": 0.97, "Ga": 0.0}, "threshold_shift_V": 0.009, "largest_force_left_eV_per_angstrom": 2.136, "dopants": {"Ce": {"effective_coordination_number": 4.68, "oxygen_bond_angstrom": 2.218, "share_of_its_oxygens_on_Si": 0.05, "share_of_its_oxygens_on_Hf": 0.81}, "Ga": {"effective_coordination_number": 3.83, "oxygen_bond_angstrom": 1.846, "share_of_its_oxygens_on_Si": 0.17, "share_of_its_oxygens_on_Hf": 0.58}}, "Si_O_Si_bridges": 47, "oxygens_on_one_Si": 2, "O_O_bonds": 0}, "structure_from_the_learned_potentials": {"cell_angstrom": [10.5, 10.5, 29.0], "elements": "O Si Si O O Si Si O O Si O O Si O O O O O Si O O O O O O O O O Si O O Si O O O Si Si O O O Si O O O Si O O Si O O Si Si Si O Si O O O O Si O O Si Si Si O Si Si O O O O O O Hf O Hf Hf O O O O Hf Hf O Hf O O O O O O Hf Hf O O Hf Hf O O Hf O O Hf Hf O O O O Hf Hf O O Hf O O Hf O O O O O Hf O O Hf O Hf O Hf O O O O Hf O O O Hf O O O O Hf O Ce O Ce Ga O O Ga O O O O O Ce Ga O O O O O Ce Ga", "tags": "0111010000010110100011110101010100000000111101111010001110010101110110011122112221212211122212112211221222211112112111221212121112222212112211211111111111111111111111", "positions_angstrom": [[0.079, 10.281, 7.644], [7.52, 2.856, 11.536], [7.097, 5.65, 10.74], [1.24, 3.634, 9.794], [1.404, 2.57, 7.44], [6.528, 3.343, 9.018], [5.028, 10.358, 7.008], [2.867, 2.865, 5.33], [10.083, 4.404, 7.663], [9.795, 4.608, 6.052], [2.537, 8.238, 8.412], [7.618, 2.575, 9.936], [1.362, 2.436, 5.818], [8.639, 8.613, 12.248], [4.58, 0.54, 10.865], [9.0, 10.304, 5.485], [7.971, 6.955, 10.382], [5.268, 10.115, 8.587], [1.043, 3.939, 8.24], [8.203, 4.44, 5.701], [8.82, 9.208, 9.436], [5.743, 6.212, 11.442], [0.74, 2.315, 11.91], [0.883, 9.073, 10.081], [4.459, 1.349, 6.704], [2.588, 9.806, 12.034], [0.972, 0.906, 5.428], [4.477, 8.291, 10.305], [0.024, 10.211, 6.006], [8.311, 0.162, 14.862], [4.045, 9.175, 6.475], [4.699, 2.159, 10.996], [6.815, 3.069, 7.484], [0.403, 8.743, 5.485], [2.076, 5.134, 7.845], [9.358, 0.05, 8.696], [3.682, 5.298, 8.067], [0.218, 3.483, 5.291], [10.279, 6.094, 5.602], [7.656, 1.917, 5.365], [4.38, 6.738, 10.765], [0.915, 7.755, 12.352], [7.758, 4.482, 11.697], [3.282, 2.87, 11.446], [0.621, 7.326, 6.225], [3.954, 5.635, 9.634], [0.062, 1.475, 17.516], [5.237, 9.725, 10.144], [6.691, 9.428, 10.739], [2.228, 7.192, 6.014], [1.137, 9.262, 11.669], [4.264, 2.882, 6.176], [7.805, 0.562, 6.23], [8.265, 0.832, 7.775], [10.06, 1.282, 11.513], [5.096, 2.772, 9.545], [6.687, 4.929, 9.333], [6.435, 10.212, 6.226], [4.238, 3.925, 7.433], [1.644, 6.431, 11.662], [4.31, 6.599, 7.313], [1.208, 6.543, 10.094], [3.308, 7.849, 7.023], [1.735, 3.432, 11.319], [1.136, 7.816, 9.078], [9.887, 1.033, 9.914], [7.058, 3.302, 5.913], [8.059, 8.557, 10.754], [3.223, 6.727, 11.895], [5.545, 3.432, 5.296], [0.199, 7.421, 7.81], [0.04, 10.361, 12.201], [9.36, 7.176, 20.063], [0.117, 8.927, 16.776], [4.143, 3.674, 22.183], [0.261, 3.677, 23.657], [6.875, 8.893, 19.868], [7.088, 7.552, 16.897], [5.558, 5.429, 21.7], [3.028, 5.424, 21.895], [2.703, 0.173, 23.705], [2.952, 8.78, 17.418], [6.806, 1.923, 23.283], [8.687, 5.532, 19.068], [8.28, 5.425, 21.895], [6.807, 8.923, 23.283], [1.203, 10.116, 19.024], [3.723, 0.185, 20.14], [0.374, 0.609, 15.083], [7.952, 7.173, 23.707], [5.512, 3.677, 23.655], [5.556, 1.927, 21.698], [5.773, 0.395, 17.646], [1.558, 8.922, 23.285], [1.958, 2.748, 19.275], [9.436, 3.191, 19.876], [1.557, 5.423, 23.286], [4.144, 7.174, 22.184], [3.991, 7.016, 20.08], [8.09, 8.949, 18.278], [1.557, 1.923, 23.283], [0.261, 0.177, 23.656], [3.797, 0.935, 17.584], [9.394, 3.674, 22.183], [9.393, 7.176, 22.183], [0.261, 7.179, 23.659], [0.306, 1.928, 21.7], [3.861, 5.175, 18.103], [9.256, 0.365, 20.074], [9.284, 1.603, 15.967], [5.506, 5.308, 19.404], [3.03, 8.923, 21.895], [5.155, 4.078, 15.548], [0.285, 1.605, 19.475], [7.953, 0.173, 23.706], [10.361, 6.799, 14.628], [6.625, 3.333, 16.554], [5.67, 2.527, 18.388], [2.702, 7.171, 23.708], [3.029, 1.926, 21.894], [5.248, 8.992, 18.727], [8.279, 8.925, 21.895], [3.158, 8.809, 19.356], [2.703, 3.673, 23.709], [6.048, 1.467, 15.851], [9.393, 0.175, 22.182], [5.148, 7.001, 16.254], [7.585, 2.145, 19.638], [8.462, 3.382, 15.665], [4.142, 0.175, 22.182], [5.511, 0.178, 23.656], [0.308, 5.429, 21.701], [8.279, 1.925, 21.893], [5.51, 7.177, 23.658], [10.231, 8.594, 18.684], [0.308, 8.927, 21.699], [1.47, 7.498, 19.245], [6.827, 6.868, 19.513], [6.808, 5.423, 23.285], [5.558, 8.927, 21.7], [6.547, 0.406, 19.649], [4.177, 3.855, 20.174], [7.953, 3.673, 23.708], [3.786, 2.024, 19.31], [6.177, 9.426, 16.336], [2.018, 5.366, 19.505], [7.874, 7.8, 15.159], [9.507, 8.72, 14.276], [4.168, 5.346, 16.284], [2.629, 6.236, 15.751], [1.449, 4.868, 12.092], [3.524, 7.859, 15.948], [0.214, 5.095, 18.516], [7.923, 1.681, 17.677], [0.989, 3.586, 15.842], [8.969, 6.664, 17.461], [5.978, 2.5, 11.99], [0.33, 5.327, 15.948], [6.479, 10.472, 14.81], [7.138, 4.121, 19.87], [8.682, 1.904, 12.172], [6.821, 5.196, 17.621], [2.97, 9.246, 14.878], [5.477, 10.078, 13.378], [1.677, 0.03, 16.59], [3.767, 9.726, 13.348]]}, "structure_after_r2SCAN": {"cell_angstrom": [10.5, 10.5, 29.0], "elements": "O Si Si O O Si Si O O Si O O Si O O O O O Si O O O O O O O O O Si O O Si O O O Si Si O O O Si O O O Si O O Si O O Si Si Si O Si O O O O Si O O Si Si Si O Si Si O O O O O O Hf O Hf Hf O O O O Hf Hf O Hf O O O O O O Hf Hf O O Hf Hf O O Hf O O Hf Hf O O O O Hf Hf O O Hf O O Hf O O O O O Hf O O Hf O Hf O Hf O O O O Hf O O O Hf O O O O Hf O Ce O Ce Ga O O Ga O O O O O Ce Ga O O O O O Ce Ga", "tags": "0111010000010110100011110101010100000000111101111010001110010101110110011122112221212211122212112211221222211112112111221212121112222212112211211111111111111111111111", "positions_angstrom": [[0.079, 10.281, 7.644], [7.466, 2.874, 11.501], [6.943, 5.61, 10.644], [1.187, 3.584, 9.784], [1.404, 2.57, 7.44], [6.422, 3.237, 8.999], [5.028, 10.358, 7.008], [2.867, 2.865, 5.33], [10.083, 4.404, 7.663], [9.795, 4.608, 6.052], [2.537, 8.238, 8.412], [7.56, 2.554, 9.915], [1.362, 2.436, 5.818], [8.56, 8.208, 12.041], [4.522, 0.444, 10.953], [9.0, 10.304, 5.485], [7.708, 6.899, 10.056], [5.268, 10.115, 8.587], [1.043, 3.939, 8.24], [8.203, 4.44, 5.701], [8.779, 9.19, 9.374], [5.645, 6.167, 11.459], [0.734, 2.19, 11.889], [0.789, 8.965, 10.144], [4.459, 1.349, 6.704], [2.196, 9.6, 12.344], [0.972, 0.906, 5.428], [4.388, 8.283, 10.326], [0.024, 10.211, 6.006], [7.613, -1.362, 15.055], [4.045, 9.175, 6.475], [4.651, 2.066, 10.991], [6.815, 3.069, 7.484], [0.403, 8.743, 5.485], [2.076, 5.134, 7.845], [9.358, 0.05, 8.696], [3.682, 5.298, 8.067], [0.218, 3.483, 5.291], [10.279, 6.094, 5.602], [7.656, 1.917, 5.365], [4.312, 6.739, 10.774], [0.641, 7.502, 12.334], [7.696, 4.515, 11.618], [3.25, 2.809, 11.391], [0.621, 7.326, 6.225], [3.865, 5.644, 9.654], [-0.611, -0.278, 17.338], [5.191, 9.695, 10.148], [6.656, 9.394, 10.716], [2.228, 7.192, 6.014], [0.799, 9.107, 11.769], [4.264, 2.882, 6.176], [7.805, 0.562, 6.23], [8.265, 0.832, 7.775], [9.977, 1.245, 11.484], [5.03, 2.559, 9.485], [6.437, 4.82, 9.322], [6.435, 10.212, 6.226], [4.238, 3.925, 7.433], [1.5, 6.313, 11.621], [4.31, 6.599, 7.313], [1.215, 6.474, 10.042], [3.308, 7.849, 7.023], [1.705, 3.317, 11.284], [1.136, 7.796, 9.079], [9.865, 1.054, 9.878], [7.058, 3.302, 5.913], [7.957, 8.439, 10.584], [3.089, 6.75, 11.914], [5.545, 3.432, 5.296], [0.199, 7.421, 7.81], [-0.285, 10.27, 12.123], [8.668, 5.355, 19.877], [-0.47, 7.115, 16.986], [3.474, 1.772, 21.978], [-0.408, 1.774, 23.452], [6.321, 6.971, 19.62], [6.309, 5.727, 16.536], [4.889, 3.527, 21.495], [2.36, 3.522, 21.69], [2.034, -1.73, 23.501], [2.392, 7.063, 17.272], [6.137, 0.021, 23.078], [7.887, 3.692, 18.898], [7.611, 3.522, 21.69], [6.138, 7.02, 23.079], [0.709, 8.472, 19.039], [3.305, -1.662, 19.865], [-0.363, -1.232, 14.886], [7.283, 5.27, 23.502], [4.843, 1.775, 23.45], [4.886, 0.024, 21.493], [4.667, -1.597, 17.612], [0.889, 7.019, 23.08], [1.114, 1.076, 19.237], [8.691, 1.379, 19.778], [0.888, 3.52, 23.081], [3.475, 5.272, 21.98], [3.295, 5.094, 19.892], [7.429, 6.88, 18.017], [0.888, 0.021, 23.078], [-0.408, -1.726, 23.452], [2.741, -0.716, 17.442], [8.725, 1.772, 21.978], [8.724, 5.273, 21.979], [-0.408, 5.276, 23.454], [-0.362, 0.025, 21.495], [2.884, 3.35, 17.922], [8.707, -1.698, 19.85], [8.573, 0.293, 15.79], [4.678, 3.524, 19.185], [2.361, 7.021, 21.69], [4.009, 2.162, 15.321], [-0.46, -0.173, 19.276], [7.284, -1.73, 23.501], [9.891, 5.653, 14.366], [5.573, 1.496, 16.269], [4.842, 0.498, 18.331], [2.033, 5.268, 23.503], [2.36, 0.023, 21.689], [4.591, 6.978, 18.608], [7.61, 7.022, 21.69], [2.525, 6.952, 19.215], [2.034, 1.771, 23.504], [5.08, -0.461, 15.936], [8.724, -1.728, 21.977], [4.336, 5.13, 15.898], [6.742, 0.399, 19.367], [7.18, 1.542, 15.131], [3.473, -1.728, 21.978], [4.842, -1.724, 23.451], [-0.361, 3.526, 21.496], [7.61, 0.023, 21.688], [4.842, 5.275, 23.454], [9.639, 6.951, 18.894], [-0.362, 7.025, 21.494], [0.831, 5.759, 19.195], [6.16, 4.928, 19.356], [6.139, 3.52, 23.08], [4.889, 7.025, 21.496], [6.063, -1.526, 19.203], [3.471, 1.997, 19.969], [7.284, 1.77, 23.503], [2.907, 0.212, 19.196], [5.314, 7.575, 16.235], [1.235, 3.544, 19.345], [7.232, 6.228, 14.966], [8.916, 7.436, 14.084], [3.26, 3.55, 16.092], [1.723, 4.583, 15.735], [1.449, 4.759, 12.049], [2.808, 6.151, 15.714], [-0.543, 3.481, 18.333], [7.392, 0.533, 17.495], [-0.586, 2.103, 15.559], [7.908, 4.422, 17.084], [5.922, 2.518, 11.943], [-0.575, 4.048, 15.81], [5.841, 8.721, 14.852], [6.348, 2.338, 19.63], [8.652, 1.972, 12.139], [5.597, 3.25, 17.384], [2.388, 7.601, 14.704], [5.015, 8.441, 13.303], [0.917, -1.782, 16.467], [3.262, 8.292, 13.249]]}, "run_times": ["melt and quench of 2 cells with the learned potential PET-MAD, 64 runs (166 atoms): 2,570 to 5,156 s each on 4 vCPUs (AMD EPYC, Intel Xeon).", "r²SCAN relaxation, 128 runs (166 atoms): 388 to 4,850 s each on 16 vCPUs (AMD EPYC, Intel Xeon).", "HSE06 single point, 4 runs (166 atoms): 879 to 1,239 s each on 16 vCPUs (AMD EPYC, Intel Xeon)."]}